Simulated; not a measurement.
{"formula": "Hf2Pt2AlBi", "space_group": "I-42d", "property": "orbital make-up of the electronic states", "method": {"name": "r²SCAN, with Löwdin's projections of the states", "program": "our DFT code", "known_error": "In our tests on 61 crystals, our DFT code and VASP agreed within 0.05 eV on a centre and 1 point on a share nine times in ten, but another choice of orbitals often changes a share by 10 to 60% of itself, and typically moves a centre by 0.1 eV, or by 0.3 for an early metal's d and 0.7 for a metal's p."}, "notes": ["Our DFT code projects the states on free atoms' orbitals, made orthogonal by Löwdin's method, and our own script averages over energy, so counts and shares are approximate.", "A shell's centre is the mean energy of the middle 80% of its filled states, over all its element's atoms, and its marks are the means around their 10% and 90% points. Its count includes its share of the bonds, so a formally empty shell has one too.", "Energies are from the valence-band top, and states are counted down to −12 eV, or −17 for Hf 5d, Al 3p, Bi 6s and Bi 6p. A shell may have gaps between its marks, so its centre is a mean and needn't be a level. Weight in a distant band can pull a mark far out, and the centre too.", "The shares of the highest filled and the lowest empty state are means over any states that are degenerate with them. Those within 0.3 eV can differ, since a flatter band nearby can outweigh that state.", "The rest of the states lies in shells that aren't named, such as most elements' outer s, or in no orbital, as between the atoms. Most metals' empty p shells aren't projected on, so their neighbours' counts and shares take in part of that weight.", "These states are calculated without spin–orbit coupling, which would split Bi 6p, Hf 5d and Pt 5d.", "The remaining notes are on the crystal's structure and ground state.", "In an intermetallic compound, boride, carbide or silicide of a transition metal, the gap in r²SCAN can be too wide as well as too narrow.", "With spin–orbit coupling a gap in r²SCAN is usually too narrow, so it needn't be nearer the real one than the gap without."], "values": {"filled_shells": {"Hf 5d": {"electrons_per_atom": 2.9, "centre_eV": -2.48, "lower_mark_eV": -5.8, "upper_mark_eV": -0.3}, "Pt 5d": {"electrons_per_atom": 8.8, "centre_eV": -4.08, "lower_mark_eV": -5.2, "upper_mark_eV": -2.8}, "Al 3p": {"electrons_per_atom": 2.5, "centre_eV": -2.43, "lower_mark_eV": -5.6, "upper_mark_eV": -0.4}, "Bi 6s": {"electrons_per_atom": 1.6, "centre_eV": -11.7, "lower_mark_eV": -12.4, "upper_mark_eV": -6.0}, "Bi 6p": {"electrons_per_atom": 3.6, "centre_eV": -3.52, "lower_mark_eV": -6.1, "upper_mark_eV": -1.0}}, "shares_within_0.3_eV_of_the_valence_band_top_percent": {"Hf 5d": 64, "Al 3p": 19, "Pt 5d": 5, "Bi 6p": 3, "the rest": 8}, "shares_within_0.3_eV_of_the_conduction_band_bottom_percent": {"Hf 5d": 49, "Pt 5d": 23, "Al 3p": 12, "Bi 6p": 7, "Bi 6s": 1, "the rest": 7}, "shares_of_the_highest_filled_state_percent": {"Hf 5d": 88, "Al 3p": 3, "Bi 6p": 2, "Pt 5d": 1, "the rest": 7}, "shares_of_the_lowest_empty_state_percent": {"Hf 5d": 48, "Pt 5d": 25, "Al 3p": 13, "Bi 6p": 7, "the rest": 7}}, "structure": {"cell": {"a": 6.335, "c": 12.632}, "sites": [["Hf", "8c", 0, 0, 0.245], ["Pt", "8d", 0.2301, 0.25, 0.125], ["Al", "4a", 0, 0, 0], ["Bi", "4b", 0, 0, 0.5]], "relaxed_in": "r²SCAN", "starting_structure": "a calculated one from the Open Quantum Materials Database"}, "ground_state": {"method": "r²SCAN", "program": "our DFT code", "energy_above_hull_meV_per_atom": 0, "magnetic_order": "none"}, "run_times": {"this_property": ["Our DFT code, r²SCAN single point with density of states (12 atoms, 5×5×5 k-mesh, 10×10×10 k-mesh for the density of states): 51 s on 16 vCPUs (AMD EPYC)."]}}